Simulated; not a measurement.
{"formula": "BaLaGaO4", "space_group": "P2_1/m", "property": "spin–orbit splittings at the band edges", "method": {"name": "r²SCAN with spin–orbit coupling", "program": "dft", "known_error": "In our tests on 11 semiconductors with no atom heavier than tellurium, r²SCAN's split-off energies were typically 5% under the measured ones (in Carrier and Wei, arXiv:cond-mat/0403409), while its gaps are usually too narrow, and its spin splittings have had only one test against measurement (Sakano et al., arXiv:1205.3005)."}, "notes": ["The bands, and so the gap, were made self-consistent with spin–orbit coupling, with no atom moved.", "The crystal has an inversion, which with time reversal keeps every level twofold, so no band's spins are split.", "The remaining notes are on the crystal's structure and ground state.", "The gap in r²SCAN is typically 20 to 30% too narrow, by our tests."], "structure": {"cell": {"a": 5.876, "b": 5.872, "c": 7.283, "beta": 108.27}, "sites": [["Ba", "2e", 0.2078, 0.25, 0.4284], ["La", "2e", 0.2924, 0.25, 0.957], ["Ga", "2e", 0.7472, 0.25, 0.8164], ["O", "2e", 0.9427, 0.25, 0.6624], ["O", "2e", 0.9457, 0.25, 0.0698], ["O", "4f", 0.4682, 0.5115, 0.2178]], "relaxed_in": "r²SCAN", "starting_structure": "a calculated one from the Alexandria database"}, "values": {"r²SCAN_gap_without_the_coupling_eV": 4.24, "r²SCAN_gap_with_the_coupling_eV": 4.24, "valence_top_at": "Γ", "conduction_bottom_at": "Γ", "valence_spin_splitting_meV": 0, "valence_spin_splitting_coefficient_α_eV_Å": 0, "conduction_spin_splitting_meV": 0, "conduction_spin_splitting_coefficient_α_eV_Å": 0}, "ground_state": {"method": "r²SCAN", "program": "dft", "energy_above_hull_meV_per_atom": 96, "magnetic_order": "none"}, "notes_on_the_results": {"notes": ["Without the coupling, neither edge is a threefold level that lies clear of the other bands, so no split-off energy is given.", "The remaining notes are on the crystal's structure and ground state.", "The crystal lies 96 meV per atom above another structure of this formula, a measured one (COD 2002565) in space group P2_12_12_1."]}, "run_times": {"this_property": ["r²SCAN+SOC single point with band energies (14 atoms, 40 k-points, with a search for the band edges over many further k-points): 20 s on 16 vCPUs (AMD EPYC)."]}}